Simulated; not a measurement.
{"formula": "CaCeAs2", "space_group": "R-3m", "property": "Bader charges", "method": {"name": "r²SCAN+rVV10, with Bader's analysis of the density", "program": "our DFT code", "known_error": "In our tests on over 100 crystals, our DFT code's and VASP's mean charges of an element differed by 0.01 e in the median, and by about 0.3 e at most, in perchlorates, where our DFT code's match a calculation with all the electrons."}, "notes": ["A Bader charge is not an oxidation state: in a salt it's usually smaller, and in an alloy it also counts how the atoms share the space.", "Our own script averages the atoms' charges, and gives any maximum of the density on a bond between two like atoms of a non-metal or metalloid to those atoms.", "The remaining notes are on the crystal's structure and ground state.", "r²SCAN leaves the 4f electron of trivalent Ce at the Fermi level, which can make an insulator a metal. A partly filled 4f shell has several states in r²SCAN, and a calculation can end in one that is up to 0.1 eV per atom above the lowest."], "caution": "The crystal's structure or ground state is in some doubt; see the notes after the results.", "structure": {"cell": {"a": 4.23, "c": 20.334}, "sites": [["Ca", "3a", 0, 0, 0], ["Ce", "3b", 0, 0, 0.5], ["As", "6c", 0, 0, 0.2449]], "relaxed_in": "r²SCAN+rVV10", "starting_structure": "a calculated one from the Alexandria database"}, "values": {"mean_charges_e": {"Ca": 1.44, "Ce": 1.66, "As": -1.55}, "mean_basin_volumes_Å3": {"Ca": 14.4, "Ce": 20.4, "As": 35.1}}, "ground_state": {"method": "r²SCAN+rVV10", "program": "our DFT code", "energy_above_hull_meV_per_atom": 0, "magnetic_order": "none"}, "notes_on_the_results": {"notes": ["The remaining notes are on the crystal's structure and ground state.", "At its size, the gap in r²SCAN+rVV10 is typically 20 to 40% too narrow, by our tests, and can be under half the real one.", "Its Ce comes out tetravalent, with no moment, which is doubtful in a compound without N, O, F or Cl: in our tests Ce was trivalent in all 30 such compounds that had a gap and a measured structure, though most of their formulas ask for that. So the real crystal, if it exists, may have moments on Ce, and then a narrower gap or none, whatever the method's usual error."]}, "run_times": {"this_property": ["Our DFT code, r²SCAN+rVV10 single point with Bader charges (4 atoms, 392 k-points): 23 s on 4 vCPUs (Intel Xeon)."]}}